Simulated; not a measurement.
{"formula": "MnUF6·3H2O", "space_group": "C2/c", "property": "orbital make-up of the electronic states", "method": {"name": "r²SCAN+U (U = 1.7 eV on Mn and 1 eV on uranium), with Löwdin's projections of the states", "program": "dft", "known_error": "We haven't tested it with a U on an f shell, and without a U another choice of orbitals often changes a share by 10 to 60% of itself, and typically moves a centre by 0.1 eV, or by 0.3 for an early metal's d and 0.7 for a metal's p."}, "notes": ["The DFT code projects the states on free atoms' orbitals, made orthogonal by Löwdin's method, and our own script averages over energy, so counts and shares are approximate.", "A shell's centre is the mean energy of the middle 80% of its filled states, over all its element's atoms, and its marks are the means around their 10% and 90% points. Its count includes its share of the bonds, so a formally empty shell has one too.", "What a shell has below the lowest energy that is counted, as in the 2s bands of N, O and F, is left out, so its count can be short.", "Energies are from the valence-band top, and states are counted down to −12 eV. A shell may have gaps between its marks, so its centre is a mean and needn't be a level. Weight in a distant band can pull a mark far out, and the centre too.", "The U lowers the filled states of the shell that it acts on and raises the empty ones, so these figures depend on its size.", "In reality the 5f states of U are much changed by spin–orbit coupling and by correlation, which are left out, so their figures are only a rough guide.", "The shares of the highest filled and the lowest empty state are means over any states that are degenerate with them. Those within 0.3 eV can differ, since a flatter band nearby can outweigh that state.", "The rest of the states lies in shells that aren't named, such as most elements' outer s, or in no orbital, as between the atoms. Most metals' empty p shells aren't projected on, so their neighbours' counts and shares take in part of that weight.", "The d shell of U is wide enough to take in part of the neighbours' states, so its weight in the filled states can be too high.", "The remaining notes are on the crystal's structure and ground state.", "The ground state's moments on uranium are the spins alone, without the orbital moments that spin–orbit coupling brings. The real moments on uranium, and their order, may be quite different, or they may vanish.", "In our tests on five chlorides and bromides, the gap in r²SCAN with a U was up to 1.5 eV too narrow. We have tested no fluoride, whose gap may be several eV too narrow.", "With spin–orbit coupling a gap in r²SCAN+U is usually too narrow, so it needn't be nearer the real one than the gap without.", "r²SCAN+U can choose the wrong magnetic order, or give one to a crystal that really has none."], "caution": "The crystal's structure or ground state is in some doubt; see the notes after the results.", "values": {"filled_shells": {"Mn 3d": {"electrons_per_atom": 5.1, "centre_eV": -2.19, "lower_mark_eV": -5.5, "upper_mark_eV": -0.7}, "U 6d": {"electrons_per_atom": 1.1, "centre_eV": -5.63, "lower_mark_eV": -6.4, "upper_mark_eV": -4.4}, "U 5f": {"electrons_per_atom": 2.5, "centre_eV": -1.02, "lower_mark_eV": -5.0, "upper_mark_eV": 0.0}, "O 2p": {"electrons_per_atom": 5.0, "centre_eV": -5.43, "lower_mark_eV": -8.9, "upper_mark_eV": -2.9}, "H 1s": {"electrons_per_atom": 0.3, "centre_eV": -8.44, "lower_mark_eV": -9.0, "upper_mark_eV": -5.7}, "F 2p": {"electrons_per_atom": 5.6, "centre_eV": -4.59, "lower_mark_eV": -6.1, "upper_mark_eV": -3.5}}, "shares_within_0.3_eV_of_the_valence_band_top_percent": {"U 5f": 87, "F 2p": 8, "Mn 3d": 3, "O 2p": 1, "the rest": 1}, "shares_within_0.3_eV_of_the_conduction_band_bottom_percent": {"U 5f": 92, "F 2p": 5, "U 6d": 1, "the rest": 1}, "shares_of_the_highest_filled_state_percent": {"U 5f": 83, "F 2p": 11, "Mn 3d": 4, "O 2p": 1, "the rest": 1}, "shares_of_the_lowest_empty_state_percent": {"U 5f": 92, "F 2p": 4, "U 6d": 1, "O 2p": 1, "the rest": 1}, "other_spins_edge_below_the_valence_band_top_eV": 2.68, "other_spins_edge_above_the_conduction_band_bottom_eV": 1.03, "top_and_bottom_have_opposite_spins": false}, "structure": {"cell": {"a": 12.261, "b": 6.976, "c": 8.084, "beta": 92.8}, "sites": [["Mn", "4c", 0.25, 0.25, 0], ["U", "4e", 0, 0.0205, 0.25], ["O", "4e", 0, 0.3804, 0.25], ["O", "8f", 0.1763, 0.4715, 0.5735], ["H", "8f", 0.056, 0.4594, 0.2024], ["H", "8f", 0.1394, 0.3669, 0.5135], ["H", "8f", 0.227, 0.4091, 0.6538], ["F", "8f", 0.0716, 0.1299, 0.5057], ["F", "8f", 0.1148, 0.2124, 0.8368], ["F", "8f", 0.1703, 0.1442, 0.2048]], "relaxed_in": "r²SCAN+U (U = 1.7 eV on Mn and 1 eV on uranium)", "starting_structure": "a measured one from the Crystallography Open Database"}, "ground_state": {"method": "r²SCAN+U", "program": "dft", "energy_above_hull_meV_per_atom": 0, "magnetic_order": "ferromagnetic"}, "notes_on_the_results": {"notes": ["The remaining notes are on the crystal's structure and ground state.", "The electrons with a U may settle in several states, and this is the lowest that a search found in this cell."]}, "run_times": {"this_property": ["r²SCAN+U single point with density of states (34 atoms, 48 k-points, 567-point k-mesh for the density of states, spin-polarised): 1.9 min on 16 vCPUs (AMD EPYC)."]}}